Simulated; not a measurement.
{"formula": "Hf2NbAl", "space_group": "P4/mmm", "property": "relaxed structure and formation energy", "method": {"name": "r²SCAN", "program": "dft", "known_error": "On alloys and other crystals with few anions or none in our tests, it missed measured formation enthalpies by 0.05 eV per atom and volumes by 1.5% on average. Its competing phases and elements may have used any of our builds. Put on one zero, their energies agreed within 0.13 meV per atom in nine of ten, but about one magnetic run in fifty ended in another state."}, "notes": ["A learned potential took the relaxation's first steps, and DFT finished it. No distortion of lower symmetry was looked for, except any that an order of spins or orbitals brings, so the crystal may be unstable against one.", "The values with spin–orbit coupling rest on a further run, with no atom moved and the spins started along c. All the others leave it out.", "The hull is built from a list of measured and predicted phases of these elements, in the same method. Most of those were relaxed by a learned potential and then loosely by DFT, which in a few left the potential's cell as it was.", "In our tests the cohesive energies of 22 transition metals missed by 0.4 eV per atom on average, and a compound carries its elements' errors in proportion.", "The states at the Fermi level are averaged over about 0.1 eV.", "The formation energy is relative to hcp Hf, bcc Nb and fcc Al.", "r²SCAN can give a metal moments that are too large, or that the real one lacks, and can choose the wrong order."], "caution": "Some of these results are doubtful; see the notes after them.", "values": {"formation_energy_eV_per_atom": -0.224, "energy_above_hull_meV_per_atom": 46, "cohesive_energy_eV_per_atom": 5.91, "band_gap_eV": 0.0, "states_at_fermi_level_per_eV_per_atom": 0.68, "unenhanced_sommerfeld_coefficient_mJ_per_K2_per_mol_of_atoms": 1.59, "density_g_per_cm3": 10.24, "volume_Å3_per_atom": 19.33, "magnetic_order": "antiferromagnetic", "kind_of_order_is_decided_in_this_method": true, "net_moment_μB_per_formula_unit": 0.0, "formation_energy_with_spin_orbit_eV_per_atom": -0.227, "band_gap_with_spin_orbit_eV": 0.0, "states_at_fermi_level_with_spin_orbit_per_eV_per_atom": 0.73, "dimensions_of_bonding": 3, "is_polar": false, "nearest_neighbours_Å": {"Hf–Al": 2.96, "Hf–Nb": 2.96}, "neighbours": {"Hf": "4 Nb at 2.96 Å, 4 Al at 2.96 Å and 4 Hf at 3.14 Å [cuboctahedron]", "Nb": "8 Hf at 2.96 Å and 4 Al at 3.14 Å [cuboctahedron]", "Al": "8 Hf at 2.96 Å and 4 Nb at 3.14 Å [cuboctahedron]"}, "shortest_distances_of_other_pairs_Å": {"Nb–Nb": 3.93, "Al–Al": 3.93}, "lowest_mixture_of_other_formulas": [{"formula": "Hf2Nb2Al3", "space_group": "P6/mmm", "share_of_atoms": 0.583, "formation_energy_eV_per_atom": -0.462, "structure_is_by_analogy": true}, {"formula": "Hf", "share_of_atoms": 0.333}, {"formula": "Nb", "share_of_atoms": 0.083}], "energy_above_that_mixture_meV_per_atom": 46}, "structure": {"cell": {"a": 4.435, "c": 3.93}, "sites": [["Hf", "2e", 0, 0.5, 0.5], ["Nb", "1a", 0, 0, 0], ["Al", "1c", 0.5, 0.5, 0]], "relaxed_in": "r²SCAN", "before_relaxation": {"source": "a calculated one from the Alexandria database", "space_group": "P4/mmm", "cell": {"a": 4.413, "c": 3.997}, "sites": [["Hf", "2e", 0, 0.5, 0.5], ["Nb", "1a", 0, 0, 0], ["Al", "1c", 0.5, 0.5, 0]]}}, "notes_on_the_results": {"notes": ["Another structure of this formula, one built by analogy with a form of Ti₂NbAl, in space group Cmcm, lies 21 meV per atom below the crystal. That structure has a formation energy of −0.245 eV per atom and 19.3 Å³ per atom, and is listed with 8 atoms in its primitive cell. On its own mesh of k-points, that structure's gap is zero in r²SCAN.", "In its magnetic order, a distortion strains the crystal by up to 0.5%, which is averaged out in the structure that is given."]}, "run_times": {"relaxation_and_ground_state": ["The learned potential PET-MAD, first guess at the structure, which DFT may not use (4 atoms): 9 s on 4 vCPUs (Intel Xeon).", "r²SCAN single point, 8 runs: from 4 s (4 atoms, 384 k-points, light settings) to 24 s (8 atoms, 192 k-points, spin-polarised, light settings) on 4 vCPUs (Intel Xeon), summing to 1.8 min.", "r²SCAN single point (8 atoms, 1,458 k-points, spin-polarised): 31 s on 16 vCPUs (Intel Xeon).", "r²SCAN relaxation (4 atoms, 490 k-points, spin-polarised, 5 steps): 22 s on 4 vCPUs (Intel Xeon).", "r²SCAN relaxation, 3 runs (spin-polarised): from 20 s (4 atoms, 2,662 k-points, 5 steps) to 21 s (4 atoms, 2,916 k-points, 5 steps) on 16 vCPUs (Intel Xeon), summing to 61 s.", "r²SCAN single point (8 atoms, 192 k-points, spin-polarised, light settings): 1.7 min on 4 vCPUs (Intel Xeon).", "r²SCAN single point with band energies (8 atoms, 1,458 k-points, bands at 247 k-points, spin-polarised): 58 s on 16 vCPUs (Intel Xeon).", "r²SCAN single point with density of states (8 atoms, 128 k-points, 1,024-point k-mesh for the density of states, spin-polarised): 9 s on 16 vCPUs (AMD EPYC).", "r²SCAN+SOC single point with density of states (8 atoms, 128 k-points, 1,024-point k-mesh for the density of states): 26 s on 16 vCPUs (AMD EPYC).", "Together these used 66 vCPU-minutes."]}}